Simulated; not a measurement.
{"formula": "Sr2Rh4GaSb3", "space_group": "P-4m2", "property": "optical response and colour of a metal", "method": {"name": "r²SCAN", "program": "dft", "known_error": "In our tests on 21 metals, its reflectance near 633 nm missed the measured one by 4 percentage points in the median, but by 19 to 28 in copper, TiN and AuAl₂, and in an earlier test by 38 in VN."}, "notes": ["The spectrum is that of independent particles, without local fields or spin–orbit coupling. The free electrons' damping isn't calculated, but taken as 0.1 eV. The transitions between bands are smeared by 0.1 eV, and their lifetimes, which would smooth peaks and dips, are left out.", "A reflectance is a flat surface's at normal incidence, and the colour is that of its mirror reflection in daylight. They and ε are means over polarisations. The film is free-standing and has that mean ε, and the sunlight is AM1.5G. The sphere is far smaller than the wavelength, and a value for a range is a mean over photon energy.", "The lowest plasmon is taken as the first energy at which ε₁ rises through zero with an ε₂ under 2, or under 5 if that zero is sharp. The strongest peak of energy loss can lie far higher. Over 8 eV ε₁ often grazes zero, so the plasmon can be many eV wide, and another zero could have counted. Its energy hasn't been tested against measurement."], "structure": {"cell": {"a": 4.439, "c": 10.762}, "sites": [["Sr", "2g", 0, 0.5, 0.2555], ["Rh", "1a", 0, 0, 0], ["Rh", "1b", 0.5, 0.5, 0], ["Rh", "2g", 0, 0.5, 0.6237], ["Ga", "1c", 0.5, 0.5, 0.5], ["Sb", "1d", 0, 0, 0.5], ["Sb", "2g", 0, 0.5, 0.8665]], "relaxed_in": "r²SCAN", "starting_structure": "a calculated one from the Alexandria database"}, "values": {"unscreened_plasma_energy_of_free_electrons_eV": 3.52, "least_unscreened_plasma_energy_over_polarisations_eV": 2.88, "polarisation_of_plasmon_and_onset": "across c", "lowest_plasmon_eV": 13.57, "interband_onset_eV": null, "reflectance_percent": {"450 nm": 47, "550 nm": 52, "633 nm": 54, "650 nm": 55}, "permittivity_at_633_nm": {"ε1": -3.3, "ε2": 12}, "interband_ε2": {"0.5 eV": 75, "0.75 eV": 40, "1 eV": 33, "1.25 eV": 24, "1.5 eV": 18, "2 eV": 12, "3 eV": 6.4, "5 eV": 5.5}, "plasmonic_quality_−ε1/ε2_at_633_nm": 0.27, "colour_CIELAB": {"L*": 77, "a*": 0, "b*": 5, "C*": 5}, "sunlight_absorbed_by_an_opaque_piece_percent": 41, "daylight_through_a_10_nm_film_percent": 37, "width_of_hyperbolic_range_eV": 0.0, "absorption_of_a_small_sphere_in_water_um2_per_um3": {"400 to 700 nm": 28, "700 to 1350 nm": 6.3}, "mean_interband_ε2_from_800_to_2500_nm": 34}, "ground_state": {"method": "r²SCAN", "program": "dft", "energy_above_hull_meV_per_atom": 17, "magnetic_order": "none"}, "notes_on_the_results": {"notes": ["The free electrons' plasma energy is 3.52 eV (3.8 across c and 2.9 along c). The plasmon is given for light polarised across c, where the crystal conducts best. That polarisation's ε₁ first rises through zero at 3.51 eV, but with an ε₂ of 6.1 that is too damped to count as a plasmon. The lowest zero that is sharp, or has little loss, is the plasmon at 13.57 eV.", "Up to 8 eV, the mean ε₂ of the transitions between bands has a local peak of 6.7 at 5.8 eV. For light polarised across c, the ε₂ of the transitions between bands is already over 1 at 0.3 eV, the lowest energy that is looked at, so no onset is given. A clear window, in which it stays under 1 just above the plasmon, is looked for only where the plasmon lies under 5 eV.", "At 633 nm, depending on the polarisation, it reflects 51% across c and 59% along c, a contrast of 9 points by the unrounded values.", "Between 0.5 and 5 eV, a small sphere of it in water absorbs with its most prominent peak at 3.08 eV, where its cross-section for each volume is 48 μm² per μm³ and ε is −0.54 + 4.1i for the polarisation that absorbs most. The sphere's plasmon needs ε₁ near −3.5 and a small ε₂.", "From 3.15 eV to 3.50 eV, ε₁ is negative for one polarisation and positive for another. But to count as hyperbolic it has to be larger in size than ε₂ in both, and no such range is 0.05 eV wide. Within that stretch it comes nearest at 3.21 eV, where ε is −0.61 + 6.3i across c and 0.45 + 4.2i along c."]}, "run_times": {"this_property": ["r²SCAN single point with independent-particle optics (10 atoms, 294 k-points, 147-point k-mesh for the optics, 167 bands, k·p interpolation between the k-points): 98 s on 4 vCPUs (AMD EPYC)."]}}